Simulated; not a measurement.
{"formula": "Y3Cu2Zn9", "space_group": "Immm", "property": "electric field gradients and quadrupole couplings", "method": {"name": "r²SCAN", "program": "dft", "known_error": "In our tests on 74 crystals, 83 quadrupole couplings of various elements lay typically 10% from the measured ones, and within 25% four times in five, though small ones can be far off."}, "notes": ["The gradients are for atoms at rest. Vzz is the tensor's principal value of largest size. A coupling is the size of eQVzz/h, for the isotope's tabulated quadrupole moment Q (Stone, IAEA, INDC(NDS)-0833, 2021). A site's number counts its element's sites in the structure's order."], "caution": "Some of these results are doubtful; see the notes after them.", "values": {"sites": {"Y1": {"Vzz_1e21_V_per_m2": -8.65, "asymmetry": 0.17}, "Y2": {"Vzz_1e21_V_per_m2": 3.78, "asymmetry": 0.49}, "Cu": {"Vzz_1e21_V_per_m2": -2.01, "asymmetry": 0.97, "Vzz_axis": "along c", "isotope": "63Cu", "quadrupole_coupling_size_MHz": 10.7, "highest_NQR_line_MHz": 6.12}, "Zn1": {"Vzz_1e21_V_per_m2": 2.28, "asymmetry": 0.1, "isotope": "67Zn", "quadrupole_coupling_size_MHz": 6.71, "highest_NQR_line_MHz": 2.01}, "Zn2": {"Vzz_1e21_V_per_m2": -3.57, "asymmetry": 0.97, "isotope": "67Zn", "quadrupole_coupling_size_MHz": 10.5, "highest_NQR_line_MHz": 2.8}, "Zn3": {"Vzz_1e21_V_per_m2": 4.45, "asymmetry": 0.41, "isotope": "67Zn", "quadrupole_coupling_size_MHz": 13.1, "highest_NQR_line_MHz": 3.81}}}, "structure": {"cell": {"a": 4.294, "b": 8.731, "c": 12.713}, "sites": [["Y", "2a", 0, 0, 0], ["Y", "4i", 0, 0, 0.2984], ["Cu", "4h", 0, 0.1832, 0.5], ["Zn", "2d", 0.5, 0, 0.5], ["Zn", "8l", 0, 0.2827, 0.1314], ["Zn", "8l", 0, 0.3574, 0.341]], "relaxed_in": "r²SCAN", "starting_structure": "a calculated one from the Alexandria database"}, "ground_state": {"method": "r²SCAN", "program": "dft", "energy_above_hull_meV_per_atom": 29, "magnetic_order": "none"}, "notes_on_the_results": {"notes": ["By Löwdin's projections, Cu's d orbitals hold 9.78 electrons, and dxy + dx²−y² − (dxz + dyz)/2 − dz² is +0.01, with z along the axis of Vzz. These counts move charge from anions to cations, so they compare only between sites with like neighbours, and to about 0.03 electron. A positive imbalance makes Vzz more positive, but uneven p orbitals, which aren't counted, often outweigh it.", "At Y1, Y2, Zn1, Zn2 and Zn3, a coarser mesh of k-points may change the gradient by up to a quarter, or by 0.04 × 10²¹ V/m² where it is small.", "Where the asymmetry is near 1, Vzz's sign and axis say little."]}, "run_times": {"this_property": ["r²SCAN single point with electric field gradients, 2 runs (14 atoms): 16 s (400 k-points) and 24 s (864 k-points) on 16 vCPUs (AMD EPYC).", "r²SCAN single point (14 atoms, 400 k-points): 14 s on 16 vCPUs (AMD EPYC).", "Together these used 14 vCPU-minutes."]}}